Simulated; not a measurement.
{"formula": "TlBa2PrCu2O7", "space_group": "P4/mmm", "property": "dielectric response", "method": {"name": "r²SCAN finite displacements for the vibrations and the Born charges, by forces and Berry phases, and HSE06 perturbation theory for the electronic permittivity, at 0 K, in its magnetic order", "program": "our DFT code", "known_error": "In our tests of this method on magnetic insulators in which HSE06 gave a value, most of them with a U, the electronic permittivity was typically 5% from the measured one (12 crystals, whose mean errors reached 10%), and the static one typically 7% (15, many measured at room temperature, whose mean errors reached 21%), but no tested crystal had 4f in the core."}, "notes": ["Perturbation theory here doesn't take r²SCAN with spin, so the electronic permittivity is HSE06's, on the same structure.", "The indices and the reflectance, at normal incidence, hold well below the gap and above the vibrations, and the polarisability is by Clausius and Mossotti's relation. A single permittivity is a mean over directions, and the single index and the reflectance follow from the mean electronic permittivity. The principal indices are listed lowest first, and the birefringence is their spread.", "Tensors have x along a and y in the plane of a and b, and a Born tensor is that of the atom at its site's listed position, with a row for each direction of the field. An element's sites are numbered in the structure's order.", "The listed frequencies are harmonic, at Γ and transverse, with each degenerate set given once, and a negative one is imaginary. Stability away from Γ wasn't calculated.", "The values leave out spin–orbit coupling.", "The remaining notes are on the crystal's structure and ground state.", "Pr is calculated as trivalent, with its 4f electrons held in the core, so their moment and levels are left out. Its PAW file is pslibrary's, regenerated with an added f projector that was set by agreement with VASP.", "Pr's filled 4f level can really lie above the anions' bands, and narrow the gap greatly.", "The ground state's values with spin–orbit coupling are our DFT code's without it, plus the changes that VASP finds in r²SCAN, since our DFT code can't add it with our PAW files that hold 4f electrons in the core.", "r²SCAN can choose the wrong magnetic order, or give one to a crystal that really has none."], "caution": "Some of these results are doubtful; see the notes after them.", "structure": {"cell": {"a": 3.892, "c": 12.68}, "sites": [["Tl", "1a", 0, 0, 0], ["Ba", "2h", 0.5, 0.5, 0.2034], ["Pr", "1d", 0.5, 0.5, 0.5], ["Cu", "2g", 0, 0, 0.3638], ["O", "1c", 0.5, 0.5, 0], ["O", "2g", 0, 0, 0.1636], ["O", "4i", 0, 0.5, 0.3771]], "relaxed_in": "r²SCAN", "starting_structure": "a calculated one from the Open Quantum Materials Database"}, "values": {"static_permittivity": null, "electronic_permittivity": 5.03, "ionic_permittivity": null, "refractive_index": 2.24, "principal_refractive_indices": [2.19, 2.268, 2.268], "birefringence": 0.079, "reflectance_below_the_gap": 0.147, "electronic_polarisability_Å3_per_formula_unit": 26.3, "static_permittivity_tensor": null, "electronic_permittivity_tensor": [[5.15, 0, 0], [0, 5.15, 0], [0, 0, 4.79]], "born_charges_e": [{"site": "Tl", "mean": 3.14, "tensor": [[3.4, 0, 0], [0, 3.4, 0], [0, 0, 2.63]]}, {"site": "Ba", "mean": 2.71, "tensor": [[2.53, 0, 0], [0, 2.53, 0], [0, 0, 3.07]]}, {"site": "Pr", "mean": 4.26, "tensor": [[3.95, 0, 0], [0, 3.95, 0], [0, 0, 4.88]]}, {"site": "Cu", "mean": 2.0, "tensor": [[2.58, 0, 0], [0, 2.58, 0], [0, 0, 0.84]]}, {"site": "O1", "mean": -2.7, "tensor": [[-2.9, 0, 0], [0, -2.9, 0], [0, 0, -2.31]]}, {"site": "O2", "mean": -2.22, "tensor": [[-2.13, 0, 0], [0, -2.13, 0], [0, 0, -2.41]]}, {"site": "O3", "mean": -2.42, "tensor": [[-2.04, 0, 0], [0, -3.16, 0], [0, 0, -2.05]]}], "infrared_active_frequencies_cm-1": [-152, 61, 82, 98, 141, 165, 190, 249, 311, 348, 415, 534, 541], "permittivity_that_each_adds": null, "other_optical_frequencies_cm-1": [69, 128, 141, 142, 219, 231, 319, 384, 425, 462, 532], "highest_polar_longitudinal_frequency_cm-1": 606}, "ground_state": {"method": "r²SCAN", "program": "our DFT code", "energy_above_hull_meV_per_atom": 0, "magnetic_order_without_4f_moments": "antiferromagnetic"}, "notes_on_the_results": {"notes": ["The static permittivity is too unsure to count as a result. A vibration at Γ is imaginary, at 152i cm⁻¹, so in r²SCAN the crystal would distort, unless zero-point motion or heat holds it. The ions' response holds only at a minimum. Moving the atoms along the vibration at 152i cm⁻¹ would lower the space group to Amm2 or Pmm2, or further, depending on how its components are combined. From the electrons and the real vibrations alone, the static permittivity would be 13.9 in the plane of a and b and 13.1 along c, with a mean of 13.6. That leaves out a polar vibration that came out imaginary or at zero, so a real crystal's value may be far higher for a field along that vibration's dipole.", "The lowest optical vibration's kinetic energy is 81% O and 19% Tl, and the highest one's 87% O and 11% Tl.", "By site, the lowest vibration's kinetic energy is 76% O1 and 19% Tl.", "Where the gap without exact exchange is narrow or closed, as it is here, HSE06's electronic permittivity can be far off.", "Whether it has a gap depends on its magnetic state, since it is a metal in at least one other that was tried.", "The structure's symmetry forbids piezoelectricity.", "A comparison in PBEsol, with a U of 7 eV on Cu, on the crystal relaxed again, gave no result. One of its runs stopped before its end. That relaxation, and any run in PBEsol with phonons or Berry phases, count in this record's times, but not in its values.", "The remaining notes are on the crystal's structure and ground state.", "Without a U, the gap in r²SCAN of a compound with moments on an open d shell can be several times too narrow."]}, "run_times": {"this_property": ["Our DFT code, r²SCAN finite-difference Γ-point phonons with their ground state (26 atoms, 100 k-points, spin-polarised): 40 min on 16 vCPUs (Intel Xeon).", "Our DFT code, r²SCAN single point with Berry-phase polarisation, 19 runs (26 atoms, 147 k-points, spin-polarised): 23 s to 2.8 min each on 16 vCPUs, summing to 22 min.", "Our DFT code, HSE06 single point (26 atoms, 32 k-points, spin-polarised): 13 min on 16 vCPUs (Intel Xeon).", "Our DFT code, HSE06 DFPT permittivity and Born charges with their ground state (26 atoms, 32 k-points, spin-polarised): 72 min on 32 vCPUs (Intel Xeon).", "Our DFT code, PBEsol+U single point, 3 runs (26 atoms, spin-polarised): from 37 s (32 k-points) to 89 s (100 k-points) on 4 vCPUs (AMD EPYC), summing to 3.0 min.", "Our DFT code, PBEsol+U single point (26 atoms, 128 k-points, spin-polarised): 28 s on 16 vCPUs (AMD EPYC).", "Our DFT code, PBEsol+U search for the lowest filling of the orbitals (26 atoms, 8 k-points, spin-polarised, light settings): 3.3 min on 4 vCPUs (AMD EPYC).", "Our DFT code, PBEsol+U relaxation (26 atoms, 64 k-points, spin-polarised, 8 steps): 2.5 min on 16 vCPUs (AMD EPYC).", "Our DFT code, PBEsol+U single point with band energies, 2 runs (26 atoms, 100 k-points, spin-polarised): 27 s (bands at 31 k-points) and 29 s (bands at 59 k-points) on 16 vCPUs (AMD EPYC).", "Our DFT code, PBEsol+U DFPT Γ-point phonons, permittivity and Born charges with their ground state, unfinished (26 atoms, 100 k-points, spin-polarised): 75 min on 16 vCPUs (AMD EPYC).", "Together these used 80 vCPU-hours."]}}